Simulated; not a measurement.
{"material": "amorphous SiO₂/largely crystalline HfO₂ with an oxide layer of 75% Ba and 25% Ga", "family": "dipole layers between amorphous silica and largely crystalline hafnia", "design": {"dopant": "Ba", "codopant": "Ga", "share": 25}, "added_cations_1e14_per_cm2": {"Ba": 5.44, "Ga": 1.81}, "method": "Learned potentials made this structure. NEP89 quenched the two films, and PET-MAD relaxed them, and then, with every mass set to 25 u, melted the middle of the stack at 5000 K, held it at 3200 K for 4.5 ps, cooled it to 1400 K in 9 ps and then to 100 K, and relaxed it. r²SCAN at 500 eV (PAW, Γ point, dipole correction) then relaxed it for up to 12 steps, towards 0.12 eV/Å. Atoms tagged 0 stayed where the potentials put them, and those tagged 2 moved as one body. The undoped stacks' and crystalline oxides' values were calculated beforehand in the DFT code, with the same PAW files. A threshold shift is the vacuum step of a blank, which is the same stack with a layer of HfO₂, less this stack's.", "check_against_measurements": "This method missed its check: for six elements, differences between mean shifts were 0.32 V off, where 0.25 was allowed and predicting no change gives 0.44. That supports a large change's direction, and not its size. The other quantities are unchecked. No measured shift was compared for Ba. No measured shift was compared for Ga.", "limits": "There is no silicon channel, gate metal or fixed charge, and the layer was put at the interface by hand. The potentials have no explicit long-range electrostatics. PET-MAD's energies favour large dipoles more than r²SCAN's do, so it probably exaggerates differences between layers. The slab's free faces can set its gap. The melt's height is fixed by an assumed volume for each oxide, which the added thickness mostly repeats.", "note": "This is one small glass. Its step scatters from glass to glass by 0.6 to 1.2 V, depending on the layer, so only the mean of many is a prediction. A state's shares are as the DFT code divides it among the atoms, and another division would give other shares.", "zero_of_the_shifts": "The blank only adds HfO₂ to HfO₂, which should shift nothing, yet its vacuum step lies 0.26 ± 0.05 V from that of the stack with no layer, for an unknown cause. So the zero of these shifts is unsure by about that much, and those from the blank were mostly more negative than the measured ones.", "threshold_shift_of_all_cells_V": {"mean": -0.986, "standard_error": 0.088, "cells": 128, "mean_from_the_stack_with_no_layer": -0.721}, "r2SCAN": {"vacuum_step_hafnia_less_silica_eV": 0.813, "slab_gap_eV": 2.917, "highest_filled_state_shares": {"O": 0.95, "Si": 0.0, "Hf": 0.05, "Ba": 0.0, "Ga": 0.0}, "lowest_empty_state_shares": {"O": 0.59, "Si": 0.39, "Hf": 0.0, "Ba": 0.02, "Ga": 0.0}, "threshold_shift_V": -1.779, "largest_force_left_eV_per_angstrom": 0.069, "dopants": {"Ba": {"effective_coordination_number": 5.67, "oxygen_bond_angstrom": 2.704, "share_of_its_oxygens_on_Si": 0.58, "share_of_its_oxygens_on_Hf": 0.56}, "Ga": {"effective_coordination_number": 4.39, "oxygen_bond_angstrom": 1.881, "share_of_its_oxygens_on_Si": 0.33, "share_of_its_oxygens_on_Hf": 0.67}}, "Si_O_Si_bridges": 39, "oxygens_on_one_Si": 18, "O_O_bonds": 0}, "HSE06_on_that_structure": {"vacuum_step_hafnia_less_silica_eV": 0.773, "slab_gap_eV": 3.821}, "structure_from_the_learned_potentials": {"cell_angstrom": [10.5, 10.5, 29.0], "elements": "O Si Si Si O O O Si O O O O O O O Si O O Si Si O O Si O O Si O O Si O Si O Si O Si O O O Si O O O O O Si Si O O O Si O O O O Si O O Si O O O O O Si O Si O Si Si Si O O O O Hf O O O Hf Hf O Hf O Hf Hf O O Hf O O O O Hf O O O O Hf Hf O O O Hf O O Hf O O O O Hf O Hf Hf O O Hf Hf Hf O O O O O O O O O Hf O O Hf Hf Hf Hf O O O O Hf O O O O O O Ba Ba O O Ba O Ba O Ba Ga O O Ba O Ga", "tags": "00010101100101010011101101110001011110000001000010010101011110101100010112121211111222221212111212222222112122211212121121221211112122121122211111111111111111111", "positions_angstrom": [[7.743, 0.365, 5.354], [9.655, 6.299, 7.972], [7.18, 1.645, 6.229], [8.851, 8.686, 9.972], [1.966, 5.513, 5.556], [2.72, 4.031, 9.482], [10.245, 7.582, 7.187], [0.584, 0.607, 9.817], [1.752, 0.328, 10.974], [6.762, 8.245, 5.159], [7.498, 1.3, 7.807], [10.138, 1.8, 10.305], [8.402, 5.485, 7.322], [5.095, 0.112, 15.198], [0.429, 5.288, 7.894], [8.985, 2.289, 11.348], [3.124, 0.401, 6.58], [3.268, 7.054, 7.318], [2.571, 1.116, 12.194], [0.418, 4.378, 12.903], [0.103, 5.816, 13.512], [9.973, 4.476, 5.602], [2.977, 3.972, 11.086], [6.133, 1.703, 13.48], [5.882, 6.712, 7.146], [1.513, 8.226, 15.595], [7.539, 9.671, 9.736], [3.78, 2.38, 14.632], [1.796, 0.036, 7.45], [5.55, 1.588, 6.029], [4.544, 6.226, 7.904], [10.208, 9.628, 9.888], [3.195, 3.532, 7.996], [9.197, 7.165, 9.319], [4.728, 6.476, 11.122], [4.335, 4.875, 11.443], [6.267, 6.746, 11.707], [1.057, 1.199, 8.344], [6.973, 10.341, 8.356], [4.412, 6.795, 5.02], [4.245, 4.676, 7.522], [9.366, 8.758, 5.168], [4.045, 2.17, 8.105], [1.65, 4.541, 11.803], [7.913, 9.271, 5.748], [8.308, 4.665, 5.924], [7.144, 5.593, 5.121], [2.264, 9.379, 8.495], [9.689, 3.542, 12.23], [2.872, 6.86, 5.74], [5.365, 10.351, 7.998], [4.661, 6.552, 9.479], [7.734, 9.245, 7.397], [1.519, 1.293, 13.387], [6.051, 6.814, 5.535], [7.652, 2.912, 10.806], [7.751, 3.126, 5.898], [4.686, 1.182, 14.046], [8.738, 0.976, 12.294], [3.674, 7.452, 11.749], [2.131, 8.684, 17.017], [1.903, 3.441, 6.984], [8.611, 8.187, 11.507], [0.908, 4.65, 6.461], [2.123, 9.032, 14.363], [7.308, 7.85, 12.456], [0.64, 10.018, 6.479], [0.274, 8.526, 5.988], [4.538, 0.976, 7.147], [7.731, 6.491, 15.322], [1.712, 7.989, 5.35], [8.358, 10.197, 14.688], [6.269, 0.841, 20.26], [2.139, 5.76, 22.159], [1.701, 1.955, 15.382], [10.112, 2.264, 21.952], [5.12, 9.054, 17.664], [2.14, 9.26, 22.162], [4.901, 5.681, 19.809], [6.603, 7.907, 18.26], [3.821, 3.767, 18.9], [1.751, 7.492, 18.702], [1.9, 3.794, 16.468], [3.605, 9.259, 23.559], [6.27, 0.516, 22.457], [7.385, 2.267, 22.16], [4.857, 5.765, 21.975], [6.27, 7.514, 22.458], [8.636, 2.773, 18.912], [4.9, 0.513, 23.932], [3.891, 0.373, 12.823], [7.716, 4.016, 23.976], [9.262, 9.915, 16.407], [2.875, 0.81, 16.645], [0.718, 3.95, 20.23], [7.382, 9.265, 22.162], [8.872, 0.523, 20.101], [3.605, 2.258, 23.559], [8.862, 2.264, 23.54], [10.154, 7.514, 23.907], [7.714, 0.517, 23.975], [10.111, 5.763, 21.952], [3.604, 5.759, 23.557], [4.857, 9.264, 21.976], [0.485, 7.558, 20.235], [4.811, 0.398, 17.223], [2.457, 7.508, 23.976], [8.351, 7.961, 19.249], [2.457, 4.009, 23.975], [4.901, 7.51, 23.933], [1.026, 0.509, 22.44], [7.574, 7.702, 16.41], [1.916, 0.079, 18.438], [1.025, 4.009, 22.438], [7.715, 10.355, 17.634], [2.457, 0.509, 23.98], [4.922, 2.252, 19.836], [8.862, 5.763, 23.54], [10.242, 2.091, 19.871], [2.631, 9.032, 19.414], [10.156, 4.011, 23.908], [0.664, 5.688, 17.777], [10.153, 0.514, 23.908], [4.901, 4.013, 23.934], [5.951, 7.344, 20.233], [4.858, 2.266, 21.976], [3.731, 0.9, 19.005], [6.026, 4.045, 20.33], [1.856, 4.13, 18.522], [2.979, 6.036, 19.182], [2.14, 2.258, 22.162], [0.509, 5.304, 15.603], [1.025, 7.51, 22.438], [8.861, 9.263, 23.54], [9.678, 9.224, 19.936], [7.384, 5.764, 22.161], [0.024, 9.582, 18.158], [5.885, 6.014, 18.072], [7.715, 7.514, 23.974], [6.27, 4.015, 22.458], [10.11, 9.264, 21.952], [1.15, 2.158, 18.406], [0.81, 3.627, 14.316], [0.915, 0.415, 20.309], [5.892, 1.994, 17.915], [0.136, 0.835, 15.928], [4.445, 8.192, 14.264], [10.466, 9.571, 13.173], [8.997, 5.544, 15.722], [10.381, 8.341, 15.596], [6.86, 4.17, 12.736], [3.224, 2.464, 11.548], [4.86, 4.17, 16.426], [6.367, 5.645, 15.064], [8.907, 5.422, 19.602], [7.55, 1.222, 18.908], [7.93, 7.143, 13.759], [1.976, 6.646, 15.467], [1.87, 7.558, 9.838], [6.525, 9.22, 12.751], [7.36, 0.324, 13.331]]}, "structure_after_r2SCAN": {"cell_angstrom": [10.5, 10.5, 29.0], "elements": "O Si Si Si O O O Si O O O O O O O Si O O Si Si O O Si O O Si O O Si O Si O Si O Si O O O Si O O O O O Si Si O O O Si O O O O Si O O Si O O O O O Si O Si O Si Si Si O O O O Hf O O O Hf Hf O Hf O Hf Hf O O Hf O O O O Hf O O O O Hf Hf O O O Hf O O Hf O O O O Hf O Hf Hf O O Hf Hf Hf O O O O O O O O O Hf O O Hf Hf Hf Hf O O O O Hf O O O O O O Ba Ba O O Ba O Ba O Ba Ga O O Ba O Ga", "tags": "00010101100101010011101101110001011110000001000010010101011110101100010112121211111222221212111212222222112122211212121121221211112122121122211111111111111111111", "positions_angstrom": [[7.743, 0.365, 5.354], [9.655, 6.299, 7.972], [7.18, 1.645, 6.229], [8.782, 8.645, 9.962], [1.966, 5.513, 5.556], [2.676, 4.04, 9.457], [10.245, 7.582, 7.187], [0.465, 0.575, 9.761], [1.591, 0.291, 10.933], [6.762, 8.245, 5.159], [7.498, 1.3, 7.807], [9.912, 1.698, 10.162], [8.402, 5.485, 7.322], [4.837, 0.138, 15.136], [0.429, 5.288, 7.894], [8.789, 2.299, 11.187], [3.124, 0.401, 6.58], [3.268, 7.054, 7.318], [2.378, 1.105, 12.149], [0.238, 4.374, 12.78], [-0.21, 5.779, 13.376], [9.973, 4.476, 5.602], [2.874, 3.967, 11.072], [5.864, 1.728, 13.384], [5.882, 6.712, 7.146], [1.158, 8.155, 15.47], [7.493, 9.66, 9.73], [3.481, 2.369, 14.542], [1.796, 0.036, 7.45], [5.55, 1.588, 6.029], [4.544, 6.226, 7.904], [10.14, 9.569, 9.816], [3.195, 3.532, 7.996], [9.143, 7.141, 9.302], [4.675, 6.409, 11.12], [4.253, 4.824, 11.44], [6.221, 6.681, 11.626], [1.057, 1.199, 8.344], [6.973, 10.341, 8.356], [4.412, 6.795, 5.02], [4.245, 4.676, 7.522], [9.366, 8.758, 5.168], [4.045, 2.17, 8.105], [1.558, 4.581, 11.781], [7.913, 9.271, 5.748], [8.308, 4.665, 5.924], [7.144, 5.593, 5.121], [2.264, 9.379, 8.495], [9.593, 3.528, 11.993], [2.872, 6.86, 5.74], [5.365, 10.351, 7.998], [4.622, 6.524, 9.478], [7.734, 9.245, 7.397], [1.283, 1.289, 13.296], [6.051, 6.814, 5.535], [7.478, 2.966, 10.649], [7.751, 3.126, 5.898], [4.435, 1.199, 13.984], [8.478, 1.066, 12.216], [3.643, 7.394, 11.77], [1.718, 8.637, 16.906], [1.903, 3.441, 6.984], [8.503, 8.162, 11.489], [0.908, 4.65, 6.461], [1.837, 8.9, 14.231], [7.144, 7.859, 12.391], [0.64, 10.018, 6.479], [0.274, 8.526, 5.988], [4.538, 0.976, 7.147], [7.36, 6.473, 15.243], [1.712, 7.989, 5.35], [8.026, 10.157, 14.541], [5.776, 0.76, 20.105], [1.581, 5.669, 22.054], [1.37, 1.921, 15.306], [9.554, 2.174, 21.848], [4.686, 8.965, 17.466], [1.582, 9.169, 22.057], [4.367, 5.588, 19.726], [6.088, 7.801, 18.199], [3.321, 3.692, 18.825], [1.237, 7.433, 18.581], [1.498, 3.742, 16.387], [3.048, 9.168, 23.455], [5.712, 0.425, 22.353], [6.828, 2.176, 22.055], [4.3, 5.674, 21.871], [5.712, 7.423, 22.353], [8.194, 2.757, 18.776], [4.343, 0.422, 23.827], [3.67, 0.34, 12.776], [7.158, 3.925, 23.872], [8.866, 9.877, 16.299], [2.519, 0.75, 16.513], [0.217, 3.879, 20.121], [6.825, 9.175, 22.058], [8.377, 0.47, 19.928], [3.048, 2.168, 23.455], [8.305, 2.173, 23.436], [9.597, 7.424, 23.802], [7.156, 0.426, 23.87], [9.553, 5.672, 21.848], [3.047, 5.668, 23.453], [4.3, 9.174, 21.872], [-0.039, 7.468, 20.103], [4.443, 0.352, 17.146], [1.9, 7.418, 23.871], [7.834, 7.959, 19.147], [1.9, 3.918, 23.871], [4.343, 7.42, 23.828], [0.468, 0.418, 22.336], [7.173, 7.628, 16.371], [1.486, 0.007, 18.324], [0.468, 3.918, 22.333], [7.263, 10.437, 17.407], [1.899, 0.418, 23.876], [4.429, 2.177, 19.763], [8.305, 5.672, 23.435], [9.765, 2.024, 19.754], [2.12, 8.948, 19.33], [9.598, 3.92, 23.804], [0.172, 5.614, 17.648], [9.595, 0.423, 23.803], [4.343, 3.922, 23.829], [5.412, 7.264, 20.121], [4.301, 2.175, 21.872], [3.291, 0.799, 18.881], [5.508, 3.964, 20.229], [1.373, 4.072, 18.434], [2.467, 5.972, 19.053], [1.582, 2.167, 22.057], [0.129, 5.245, 15.509], [0.467, 7.419, 22.333], [8.304, 9.173, 23.435], [9.202, 9.179, 19.827], [6.827, 5.674, 22.056], [-0.429, 9.487, 18.025], [5.372, 5.93, 17.975], [7.158, 7.423, 23.87], [5.712, 3.924, 22.354], [9.553, 9.173, 21.848], [0.694, 2.083, 18.296], [0.518, 3.597, 14.197], [0.4, 0.323, 20.182], [5.431, 2.006, 17.829], [-0.212, 0.774, 15.77], [4.245, 8.181, 14.33], [10.203, 9.687, 13.144], [8.584, 5.444, 15.561], [10.029, 8.313, 15.446], [6.882, 4.174, 12.782], [3.034, 2.436, 11.487], [4.503, 4.12, 16.348], [5.97, 5.686, 14.904], [8.429, 5.383, 19.515], [7.079, 1.224, 18.767], [7.669, 7.202, 13.749], [1.598, 6.565, 15.403], [1.856, 7.646, 9.983], [6.308, 9.218, 12.558], [7.075, 0.34, 13.184]]}, "run_times": ["melt and quench of 2 cells with the learned potential PET-MAD, 64 runs (161 atoms): 2,061 to 5,702 s each on 4 vCPUs (AMD EPYC, Intel Xeon).", "r²SCAN relaxation, 128 runs (161 atoms): 118 to 1,322 s each on 16 vCPUs (AMD EPYC, Intel Xeon).", "HSE06 single point, 4 runs (161 atoms): 533 to 965 s each on 16 vCPUs (AMD EPYC, Intel Xeon)."]}